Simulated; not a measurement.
{"material": "amorphous Hf₅₁La₃₇Zr₁₂ oxynitride with 46% N", "nominal_atomic_percent": {"Hf": 20.6, "La": 14.95, "N": 27.42, "O": 32.19, "Zr": 4.85}, "how_its_cells_were_made": "The learned potential PET-MAD-S 1.6 cooled 6 melts of about 100 atoms (starting temperature 4300 to 4500 K) at 94 to 99 K/ps, with its pressure corrected to DFT's, to 45% of their starting temperature, and then to 300 K in a few ps. VASP, in r²SCAN+rVV10 without spin, then relaxed each glass's atoms and volume at 0 K. Springs kept the hot anions from pairing. So fast a quench leaves more disorder than a real glass has, and the composition may really crystallise or unmix.", "cell": "Number 2 of 6. One cell's values scatter about the glass's.", "atoms_in_the_cell": {"Hf": 21, "La": 15, "N": 27, "O": 32, "Zr": 4}, "structure": {"method": "A learned potential's quench, last relaxed in r²SCAN+rVV10 by our DFT code.", "cubic_cell_side_angstrom": 11.471, "positions_angstrom": {"Hf": [[8.94, 5.03, 4.09], [4.41, 11.43, 8.18], [3.85, 6.05, 9.75], [10.08, 6.9, 9.76], [2.19, 10.07, 6.16], [1.48, 7.88, 8.53], [2.1, 1.91, 6.62], [3.85, 7.15, 5.32], [6.88, 7.2, 3.18], [1.45, 6.41, 0.31], [2.34, 0.15, 10.5], [10.05, 0.49, 11.21], [2.16, 9.36, 2.93], [3.99, 6.96, 1.97], [4.69, 8.36, 8.01], [2.17, 5.0, 7.21], [8.74, 2.99, 9.84], [4.61, 3.24, 8.86], [7.73, 10.2, 2.06], [8.21, 9.44, 10.44], [3.19, 3.68, 0.74]], "La": [[4.59, 3.89, 4.57], [4.89, 11.28, 3.99], [7.18, 5.47, 7.04], [1.26, 1.43, 2.39], [7.79, 1.77, 3.88], [6.73, 5.83, 11.29], [5.89, 1.06, 11.34], [10.08, 4.45, 1.02], [10.5, 7.29, 6.04], [10.88, 10.6, 8.19], [10.53, 8.3, 1.85], [1.08, 5.14, 3.47], [7.27, 9.26, 5.88], [0.77, 2.91, 10.0], [7.77, 0.95, 7.48]], "N": [[5.58, 7.59, 6.39], [2.42, 5.6, 5.27], [10.14, 4.74, 5.75], [2.44, 7.54, 10.36], [5.7, 1.47, 8.67], [10.29, 4.29, 9.95], [10.94, 6.63, 0.24], [9.6, 1.27, 5.6], [4.89, 6.38, 3.7], [3.94, 5.64, 0.42], [1.23, 4.37, 0.69], [4.22, 10.81, 10.32], [11.05, 8.57, 9.21], [2.4, 1.67, 0.26], [3.15, 9.0, 4.67], [5.62, 4.97, 9.02], [3.01, 9.59, 7.95], [3.58, 3.3, 6.89], [8.3, 7.48, 10.53], [0.63, 3.2, 7.31], [9.28, 10.2, 0.53], [1.84, 7.27, 2.19], [10.03, 3.37, 3.39], [0.5, 6.07, 8.01], [9.15, 6.36, 7.84], [3.29, 6.72, 7.75], [0.32, 10.13, 3.36]], "O": [[9.66, 9.63, 6.0], [5.42, 1.99, 3.97], [5.27, 7.71, 9.86], [6.85, 0.13, 5.54], [0.73, 0.04, 6.24], [6.52, 0.36, 2.14], [2.5, 1.1, 8.73], [7.26, 4.08, 4.89], [7.97, 3.91, 11.44], [8.35, 3.39, 7.95], [8.14, 1.22, 10.85], [5.85, 10.07, 7.79], [8.02, 6.92, 4.9], [10.19, 1.5, 9.37], [0.38, 11.19, 10.5], [8.62, 10.53, 8.79], [3.73, 9.05, 1.51], [2.8, 4.31, 9.41], [7.85, 5.62, 2.34], [3.54, 0.26, 6.25], [2.85, 11.28, 2.76], [5.84, 7.55, 1.3], [0.78, 8.76, 6.68], [4.74, 2.99, 10.95], [10.54, 6.4, 3.52], [10.82, 1.9, 0.8], [6.59, 9.96, 0.11], [8.36, 8.31, 2.36], [3.1, 3.55, 2.69], [1.35, 2.33, 4.69], [6.43, 9.31, 3.64], [8.96, 11.07, 3.37]], "Zr": [[10.45, 10.96, 4.77], [10.85, 2.83, 5.28], [4.76, 9.1, 11.29], [10.44, 4.64, 7.81]]}}, "density": {"method": "The volume that VASP's r²SCAN+rVV10 gave after the learned potential's quench.", "known_error": "It was 4% from the measured density (root mean square) in 45 oxide glasses and dense films.", "g_per_cm3": 7.8}, "thermal_conductivity": {"method": "Calculated by the harmonic theory of Allen and Feldman, in r²SCAN+rVV10 without spin, by our plane-wave PAW DFT code. That relaxed the cell's atoms again at its volume, to 0.003 eV/Å, and found its force constants by perturbation theory, at 500 eV and Γ. They were interpolated to 4×4×4 wavevectors, with the long-ranged forces of the Born charges. A mode's diffusivity sums its couplings to the others by the heat flux, and we gave that sum's delta function a Gaussian's standard deviation of 0.94 meV, which is four spacings of the lower half of the modes. The modes have Bose–Einstein statistics, and the structure is frozen at every temperature. Anharmonicity, the long free paths of sound waves, any electrons' heat and a film's interfaces are left out.", "known_error": "It usually reads low, and it failed its check on films. For about 55 bulk oxide glasses at room temperature, it gave a median 0.8 of the measured value, and 0.65 to 1.1 for eight in ten. About a quarter of those were measured as diffusivities, which we multiplied by our own heat capacities. For 19 oxide and nitride films the median was 0.8 too, but that range was 0.5 to 1.6, and it predicted the changes between one laboratory's films no better than assuming none. In–Zn and In–Ga–Zn oxides read 0.45 to 0.75, and no oxide of Hf or Zr could be checked. Other temperatures are nearly unchecked, and the cold values can be much lower still, as Si₃N₄'s was at 100 K.", "cautions": ["Some of these results are doubtful; see the notes after them."], "at_300_k_w_per_m_k": 0.72, "along_x_y_and_z_at_300_k_w_per_m_k": [0.776, 0.73, 0.655], "by_temperature_w_per_m_k": {"100 K": 0.413, "150 K": 0.532, "200 K": 0.618, "250 K": 0.678, "300 K": 0.72, "400 K": 0.772, "500 K": 0.801, "600 K": 0.817}, "notes_on_the_results": {"cautions": ["In this cell, some interpolated modes away from Γ are imaginary, and are left out."]}}, "dielectric_response": {"method": "Perturbation theory in r²SCAN+rVV10 by our DFT code, on a shifted 2×2×2 mesh, with the ions' part from the harmonic modes at Γ. One soft mode can dominate that part in a cell.", "known_error": "These weren't themselves checked against measurements. In 356 oxide cells both constants were a median 2% above those of a method in VASP, whose static constant erred by about 25% against measured oxides. That one was 1.6 to 1.8 times too high for five of nine films with much La or Zr, and only 0.4 to 0.6 of the four highest measured constants, those of Nb₂O₅, SrTa₂O₆, LaLuO₃ and a bismuth borate.", "electronic_dielectric_constant": 5.59, "static_dielectric_constant": 26.1, "mean_born_charges_e": {"Hf": 4.44, "La": 4.22, "N": -3.3, "O": -2.7, "Zr": 4.75}}, "run_times": ["r²SCAN+rVV10 relaxation, perturbation theory with a field and Allen–Feldman sums in our DFT code (99 atoms): 946 s on 16 vCPUs (AMD EPYC)."]}